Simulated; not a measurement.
{"formula": "AgAlGeS4", "space_group": "I-4", "property": "dielectric response", "method": {"name": "r²SCAN perturbation theory, at 0 K", "program": "dft", "known_error": "In our tests against measurements, in r²SCAN, electronic permittivities over 5, in transition metals' compounds, were typically 16% too high (12 crystals), and static ones under 20 in those compounds were 13% off (10, mostly measured at room temperature)."}, "notes": ["The indices and the reflectance, at normal incidence, hold well below the gap and above the vibrations, and the polarisability is by Clausius and Mossotti's relation. A single permittivity is a mean over directions, and the single index and the reflectance follow from the mean electronic permittivity. The principal indices are listed lowest first, and the birefringence is their spread.", "Tensors have x along a and y in the plane of a and b, and a Born tensor is that of the atom at its site's listed position, with a row for each direction of the field.", "The listed frequencies are harmonic, at Γ and transverse, with each degenerate set given once. Stability away from Γ wasn't calculated.", "The static permittivity is for a cell that keeps its shape, so it leaves out any part from a piezoelectric strain.", "The remaining notes are on the crystal's structure and ground state.", "r²SCAN puts Cu's and Ag's filled d levels too high, so such a compound's gap is typically 0.6 to 1.1 eV too narrow, and can close."], "values": {"static_permittivity": 7.81, "electronic_permittivity": 5.28, "ionic_permittivity": 2.54, "refractive_index": 2.3, "principal_refractive_indices": [2.296, 2.296, 2.3], "birefringence": 0.004, "reflectance_below_the_gap": 0.155, "electronic_polarisability_Å3_per_formula_unit": 22.3, "static_permittivity_tensor": [[7.67, 0, 0], [0, 7.67, 0], [0, 0, 8.1]], "electronic_permittivity_tensor": [[5.27, 0, 0], [0, 5.27, 0], [0, 0, 5.29]], "born_charges_e": [{"site": "Ag", "mean": 0.98, "tensor": [[1.06, 0.02, 0], [-0.02, 1.06, 0], [0, 0, 0.82]]}, {"site": "Al", "mean": 2.7, "tensor": [[2.74, -0.83, 0], [0.83, 2.74, 0], [0, 0, 2.63]]}, {"site": "Ge", "mean": 2.96, "tensor": [[2.81, 0.17, 0], [-0.17, 2.81, 0], [0, 0, 3.26]]}, {"site": "S", "mean": -1.66, "tensor": [[-1.35, 0.05, -0.04], [-0.27, -1.95, 0.78], [-0.12, 0.78, -1.68]]}], "infrared_active_frequencies_cm-1": [60, 76, 161, 177, 211, 249, 358, 389, 428, 431], "permittivity_that_each_adds": [0.42, 0.0, 0.06, 0.44, 0.18, 0.07, 0.16, 0.46, 0.26, 0.47], "other_optical_frequencies_cm-1": [195, 294, 378], "highest_polar_longitudinal_frequency_cm-1": 471}, "structure": {"cell": {"a": 5.74, "c": 9.655}, "sites": [["Ag", "2a", 0, 0, 0], ["Al", "2b", 0, 0, 0.5], ["Ge", "2c", 0, 0.5, 0.25], ["S", "8g", 0.2149, 0.2435, 0.3668]], "relaxed_in": "r²SCAN", "starting_structure": "a calculated one from the Alexandria database"}, "ground_state": {"method": "r²SCAN", "program": "dft", "energy_above_hull_meV_per_atom": 8, "magnetic_order": "none"}, "notes_on_the_results": {"notes": ["Of the 2.54 that the ions add to the mean permittivity, 0.47 comes from the vibration at 431 cm⁻¹ (kinetic energy 56% Al and 44% S), 0.46 from that at 389 cm⁻¹ (64% S and 32% Ge) and 0.44 from that at 177 cm⁻¹ (63% S and 36% Ge). The lowest vibration that adds 0.1 or more is at 60 cm⁻¹ (51% Ag, 33% S and 14% Ge), and adds 0.42. The polar vibrations' mean frequency, weighted by what each adds and taken over inverse squares, is 132 cm⁻¹.", "The lowest optical vibration's kinetic energy is 51% Ag, 33% S and 14% Ge, and the highest one's 56% Al and 44% S."]}, "run_times": {"this_property": ["r²SCAN DFPT Γ-point phonons, permittivity and Born charges with their ground state (7 atoms, 5×5×5 k-mesh, further k-points of its own for the field's response): 29 s on 16 vCPUs (Intel Xeon)."]}}